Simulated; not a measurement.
{"formula": "Fe2Co5", "space_group": "C2/m", "property": "magnetic moments under pressure", "method": {"name": "r²SCAN, from cells of slightly less and more volume with the shape and atoms relaxed, at 0 K", "program": "dft", "known_error": "In our tests of r²SCAN on three strongly magnetic metals, the net moment's fall with pressure was within 12% of the measured one in two of them, but three times too small in YFe₂, and in 29 crystals whose d ln m/d ln V was 1 or more, another meta-GGA found no magnetic order in half, and typically differed by a factor of two in the rest."}, "notes": ["The remaining notes are on the crystal's structure and ground state.", "r²SCAN puts the magnetic metals Cr, Fe and Co too low in energy beside many of their compounds, so one that has been made can seem unstable, most of all where that element is among its competing phases.", "r²SCAN can give a metal moments that are too large, or that the real one lacks, and can choose the wrong order."], "values": {"log_moment_slope_with_log_volume": 0.43, "hydrostatic_bulk_modulus_GPa": 198}, "structure": {"cell": {"a": 8.935, "b": 2.814, "c": 6.312, "beta": 98.29}, "sites": [["Fe", "4i", 0.4287, 0, 0.2866], ["Co", "2a", 0, 0, 0], ["Co", "4i", 0.1421, 0, 0.4279], ["Co", "4i", 0.2846, 0, 0.8584]], "relaxed_in": "r²SCAN", "starting_structure": "a calculated one from the Alexandria database"}, "ground_state": {"method": "r²SCAN", "program": "dft", "energy_above_hull_meV_per_atom": 11, "magnetic_order": "ferromagnetic"}, "notes_on_the_results": {"notes": ["With 2% less and more volume (steps of 0.02 in ln V), and the shape and atoms relaxed, in the same magnetic order, the pressure changes by +4.16 and −3.75 GPa, which is a bulk modulus of 198 GPa. Each 1% of volume changes a by 0.33%, b by 0.34% and c by 0.33%, and the angles too.", "The integral of the spin density's size, which is 2.44 μB per atom, changes by −0.86% when squeezed and by +0.88% when stretched, so d ln m/d ln V is 0.43. The net moment changes by −0.111 and +0.118 μB per formula unit."]}, "run_times": {"this_property": ["r²SCAN relaxation in a fixed cell, 7 runs (7 atoms, 1,152 k-points, spin-polarised): from 27 s (1 step) to 34 s (3 steps) on 16 vCPUs (AMD EPYC), summing to 3.5 min."]}}